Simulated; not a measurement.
{"formula": "SrSnVF6", "space_group": "P-31c", "property": "relaxed structure and formation energy", "method": {"name": "r²SCAN+U (U = 1 eV on V)", "program": "dft", "known_error": "On oxides and halides with a U in our tests, it missed measured formation enthalpies by 0.03 eV per atom and volumes by 1% on average. Its competing phases and elements may have used any of our builds. Put on one zero, their energies agreed within 0.13 meV per atom in nine of ten, but about one magnetic run in fifty ended in another state."}, "notes": ["A learned potential took the relaxation's first steps, and DFT finished it. No distortion of lower symmetry was looked for, except any that an order of spins or orbitals brings, so the crystal may be unstable against one.", "The values with spin–orbit coupling rest on a further run, with no atom moved and the spins started along c. All the others leave it out.", "The hull is built from a list of measured and predicted phases of these elements, in the same method. Most of those were relaxed by a learned potential and then loosely by DFT, which in a few left the potential's cell as it was.", "The energies of the metals with a U, and of O₂, F₂ and Cl₂, each have a shift that is fitted to measured formation enthalpies.", "In our tests on fluorides of Cr and Co, the method favoured the metal's higher valence by about 0.2 eV per metal atom, which bears on the energy above the hull.", "Our list of phases has no other structure of this formula, so none was compared.", "In our tests on five chlorides and bromides, the gap in r²SCAN with a U was up to 1.5 eV too narrow. We have tested no fluoride, whose gap may be several eV too narrow.", "r²SCAN+U can choose the wrong magnetic order, or give one to a crystal that really has none."], "caution": "Some of these results are doubtful; see the notes after them.", "values": {"formation_energy_eV_per_atom": -3.097, "energy_above_hull_meV_per_atom": 162, "band_gap_eV": 1.48, "gap_is_direct": false, "least_direct_gap_eV": 1.52, "density_g_per_cm3": 4.29, "volume_Å3_per_atom": 15.95, "magnetic_order": "ferromagnetic", "kind_of_order_is_decided_in_this_method": false, "net_moment_μB_per_formula_unit": 3.0, "formation_energy_with_spin_orbit_eV_per_atom": -3.093, "band_gap_with_spin_orbit_eV": 1.46, "dimensions_of_bonding": 3, "is_polar": false, "nearest_neighbours_Å": {"V–F": 2.09, "Sn–F": 2.41, "Sr–F": 2.43}, "neighbours": {"Sr": "6 F at 2.43 Å [SrF₆ octahedron, angles 73 to 101°]", "Sn": "6 F at 2.41 Å [SnF₆ octahedron, angles 82 to 98°]", "V": "6 F at 2.09 Å [VF₆ octahedron, angles 83 to 95°]", "F": "1 V at 2.09 Å, 1 Sn at 2.41 Å and 1 Sr at 2.43 Å"}, "shortest_distances_of_other_pairs_Å": {"Sr–V": 3.48}, "lowest_mixture_of_other_formulas": [{"formula": "SrVF5", "space_group": "P2_1/c", "share_of_atoms": 0.778, "formation_energy_eV_per_atom": -3.672, "structure_is_from": "the Materials Project"}, {"formula": "SnF2", "space_group": "Pbcn", "share_of_atoms": 0.167, "formation_energy_eV_per_atom": -2.42, "structure_is_from": "our own calculations"}, {"formula": "Sn", "share_of_atoms": 0.056}], "energy_above_that_mixture_meV_per_atom": 162}, "structure": {"cell": {"a": 6.027, "c": 9.13}, "sites": [["Sr", "2c", "1/3", "2/3", 0.25], ["Sn", "2b", 0, 0, 0], ["V", "2d", "2/3", "1/3", 0.25], ["F", "12i", 0.0412, 0.3671, 0.6297]], "relaxed_in": "r²SCAN+U (U = 1 eV on V)", "before_relaxation": {"source": "a calculated one from the Alexandria database", "space_group": "P-31c", "cell": {"a": 6.061, "c": 9.51}, "sites": [["Sr", "2c", "1/3", "2/3", 0.25], ["Sn", "2b", 0, 0, 0], ["V", "2d", "2/3", "1/3", 0.25], ["F", "12i", 0.0382, 0.3633, 0.6316]]}}, "notes_on_the_results": {"notes": ["The lowest orders that were compared lie within 1 meV per magnetic atom of each other, so in this method the crystal would order only below about 10 K, if at all, unless other pairs of spins couple more strongly.", "Through its 6 F, Sr shares edges with 3 V, and corners with 6 Sn. Through its 6 F, Sn shares corners with 6 Sr and 6 V. Through its 6 F, V shares edges with 3 Sr, and corners with 6 Sn.", "The formation energy is relative to fcc Sr (ferromagnetic in r²SCAN, unlike the real metal; the moments lower that metal by about 8 meV per Sr atom), grey Sn, V's fitted energy and F₂'s fitted energy.", "The SnF₂ in the mixture lies 4 meV per atom below a measured form, which is in space group C2/c (COD 1523455).", "The magnetic order is undecided, since the lowest states are too close to rank with confidence.", "Occupations of the d shells' natural orbitals, out of 1 for each spin, with U = 1 eV on V: V, majority 0.99 × 3, 0.11 × 2 and minority 0.10 × 2, 0.03 × 3.", "The band gap is indirect, from a point near k = (0.67, −0.33, 0.25) to Γ. Both edges of the gap belong to the majority spin. The least direct gap within one spin lies at Γ. Here k is in the reciprocal axes of the conventional cell."]}, "run_times": {"relaxation_and_ground_state": ["The learned potential PET-OMat, first guess at the structure, which DFT may not use (18 atoms): 11 s on 4 vCPUs (AMD EPYC).", "r²SCAN+U single point, 5 runs (18 atoms): from 8 s (48 k-points, light settings) to 16 s (48 k-points, spin-polarised, light settings) on 4 vCPUs (AMD EPYC), summing to 65 s.", "r²SCAN+U single point, 4 runs (36 atoms, spin-polarised, light settings): from 9 s to 16 s (both of those: 32 k-points) on 16 vCPUs (AMD EPYC), summing to 48 s.", "r²SCAN+U relaxation, 3 runs (18 atoms, spin-polarised): from 15 s (48 k-points, 7 steps) to 16 s (144 k-points, 2 steps) on 16 vCPUs (AMD EPYC), summing to 47 s.", "r²SCAN+U single point with band energies, 2 runs (18 atoms, 144 k-points, spin-polarised): 12 s (bands at 15 k-points) and 18 s (bands at 51 k-points) on 16 vCPUs (AMD EPYC).", "r²SCAN+U single point with band energies (18 atoms, 24 k-points, bands at 11 k-points, spin-polarised): 20 s on 4 vCPUs (AMD EPYC).", "r²SCAN+U+SOC single point with band energies (18 atoms, 24 k-points, bands at 11 k-points): 18 s on 16 vCPUs (AMD EPYC).", "Together these used 45 vCPU-minutes."]}}